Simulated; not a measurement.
{"compound": "Zn(tmeda)(C4H7)2", "formula": "C14H30N2Zn", "g_per_mol": 291.8, "ligands_with_charges_guessed_from_their_bond_lengths": {"tmeda": "CN(C)CCN(C)C, bound by 2 N", "C4H7": "[CH-]=C(C)C, bound by 1 C"}, "crystal": "The start is a measured structure (at 143 K, Alfred Wooten et al., 2006, doi:10.1021/ja058700x; COD 4110526). As it's used here, it's in P2_1/c and is made of molecules, with 4 C14H30N2Zn in a primitive cell.", "method": "Plane-wave PAW DFT in VASP 6.6.1, at 520 eV, without spin–orbit coupling. rev-vdW-DF2 relaxed the crystal, with its cell and in its starting symmetry unless a mode at Γ proved clearly unstable, and the free molecule. r²SCAN-D4, r²SCAN+rVV10 and, in all but the dearest crystals, PBE0-D4 are single points on those structures. The compound is taken to stay this crystal and to evaporate whole: melting, other crystal forms, the loss of a ligand and decomposition weren't calculated, so a value doesn't show that it can be sublimed. Each molecule is in a cube that keeps it over 9 Å from its images, with a dipole correction. The crystal's k-mesh is 2×2×1 for its energies, in a primitive cell of 8.9×11.4×16.1 Å, and repeats over at least 10.5 Å for its relaxation. PBE0's exact exchange is cut off at 7 Å in both phases. No larger or smaller molecule was tried in the vapour. Its vibrations weren't calculated, so it has no vapour pressure, and the crystal's stability is untested.", "known_errors": ["In a check against measurements, rev-vdW-DF2 met our marks for enthalpies and temperatures, but missed our mark for changes between like compounds. They're mostly halides, carbonyls, cyclopentadienyls and β-diketonates, with no amide or alkoxide. Some vibrations, single points and gases' shapes were redone after its first scores.", "On 69 measured crystals the enthalpy's mean error was 13% in rev-vdW-DF2, 13% in r²SCAN-D4, 19% in r²SCAN+rVV10 and 11% in PBE0-D4, with biases of +8%, +3%, +17% and +3%. Part of that is the measurements', as two of one compound differ by 13% on average, in the 39 that have several. In rev-vdW-DF2 the change between 92 like pairs was off by 14 kJ/mol (81% of its mean size), with the right sign in 40 of the 53 changes of 10 kJ/mol or more.", "On 29, the kelvins at which a measured pressure is reached were off by 8%, 12%, 8% and 12%, in that order of methods, and the pressures by a mean 1.0, 1.6, 1.0 and 1.7 powers of ten. For the 16 metal-organics, hypothetical packings included, log10 of the calculated pressure over the measured one averaged +1.2, +1.9, +0.1 and +2.4, and 9 M(acac)3's entropies of sublimation were 12 to 20% too high, which r²SCAN+rVV10's high enthalpies offset.", "Hypothetical packings were off by 24% in 25 enthalpies and 15% in 6 temperatures, in rev-vdW-DF2. The worst temperature, ZrBr4's, was off by -44%.", "A second DFT program, our DFT code, repeated 44 early crystals' static energies on the same structures. It differed by a mean 1.5% in r²SCAN+rVV10, but was always lower in rev-vdW-DF2: by 4 to 7% for compounds with carbon, and by up to 18% for halides.", "In small crystals, 680 eV (six tested) or finer grids (five) moved the static energies by 0.6% at most. Another 3 Å on the least vacuum and the mesh's least repeat (eleven) moved them by up to 0.3%, or 2% in SbI3. A larger cell for the vibrations moved six crystals' entropies by up to 1.6%, and their lowest optical modes by up to 7%, but in 39 whose first cell had forces of over 0.04 eV/Å it moved the entropy by up to 6%, and in 17 of those a low mode by 10 to 58%. ", "For a random 30 early molecules of over 35 atoms, a longer search of the gas's shapes, from another seed, gained at most 0.6 kJ/mol (0.3% of the static energy). "], "spin": {"net_unpaired_electrons": "0", "about": "No other spin of the crystal's own molecule was calculated."}, "sublimation": [{"change": "Zn(tmeda)(C4H7)2, crystal → Zn(tmeda)(C4H7)2, gas", "static_energy_kJ_per_mol": {"rev-vdW-DF2": 122.4, "r²SCAN-D4": 114.0, "r²SCAN+rVV10": 129.2, "PBE0-D4": 104.9, "range": "24.3 kJ/mol, 21% of their mean size"}, "enthalpy_at_298_K_kJ_per_mol_guessed_as_2RT_less": {"rev-vdW-DF2": 117.4, "r²SCAN-D4": 109.1, "r²SCAN+rVV10": 124.2, "PBE0-D4": 99.9, "range": "24.3 kJ/mol, 22% of their mean size"}}], "parts_of_the_first_static_energy_kJ_per_mol": {"parting_the_rigid_molecules_in_rev-vdW-DF2": 128.3, "their_relaxing_in_the_gas_in_rev-vdW-DF2": -6.0, "the_D4_term_of_r²SCAN-D4": 68.4, "the_D4_term_of_PBE0-D4": 108.9}, "in_rev-vdW-DF2": {"mean_bonds_Å": {"measured": {"Zn–C": 1.985, "Zn–N": 2.283}, "relaxed_crystal": {"Zn–C": 1.97, "Zn–N": 2.337}, "gas": {"Zn–C": 1.96, "Zn–N": 2.374}}, "crystal": {"density_g_per_cm3": 1.217, "short_contacts_between_molecules_Å": {"C···C": 3.35, "H···H": 2.28, "C···H": 2.86, "Zn···C": 4.24}, "space_group": "P2_1/c", "hall_symbol": "-P 2ybc", "cell_Å_and_degrees": [16.1, 11.35, 8.907, 90.0, 101.917, 90.0], "fractional_sites": "Zn 0.7589 0.0085 0.7499; N 0.6855 0.9056 0.5334; N 0.8170 0.0921 0.5572; C 0.6188 0.1258 0.8709; C 0.8952 0.8916 0.9854; C 0.6724 0.1265 0.7727; C 0.8482 0.8962 0.8411; C 0.5488 0.2152 0.8677; C 0.6227 0.0338 0.9943; C 0.9690 0.8082 0.0338; C 0.8802 0.9709 0.1129; C 0.6887 0.7776 0.5571; C 0.5966 0.9445 0.5031; C 0.9000 0.0402 0.5517; C 0.8266 0.2200 0.5796; C 0.7266 0.9385 0.4060; C 0.7539 0.0671 0.4154; H 0.6604 0.2001 0.6894; H 0.8684 0.8310 0.7633; H 0.5467 0.2806 0.7754; H 0.5562 0.2623 0.9785; H 0.4860 0.1716 0.8503; H 0.5660 0.9760 0.9707; H 0.6234 0.0750 0.1074; H 0.6794 0.9779 0.0037; H 0.9770 0.7499 0.9390; H 0.9612 0.7528 0.1324; H 0.0288 0.8581 0.0721; H 0.8249 0.0285 0.0745; H 0.9363 0.0270 0.1565; H 0.8696 0.9183 0.2121; H 0.6605 0.7561 0.6563; H 0.7548 0.7467 0.5798; H 0.6528 0.7302 0.4551; H 0.5585 0.8979 0.4024; H 0.5926 0.0398 0.4821; H 0.5694 0.9269 0.6045; H 0.8951 0.9440 0.5387; H 0.9447 0.0587 0.6603; H 0.9256 0.0772 0.4551; H 0.8733 0.2378 0.6864; H 0.7654 0.2594 0.5874; H 0.8487 0.2626 0.4829; H 0.6834 0.9223 0.2936; H 0.7818 0.8801 0.4103; H 0.7795 0.0904 0.3125; H 0.6990 0.1252 0.4145"}, "gas": {"Zn(tmeda)(C4H7)2": {"search": "The learned potential OrbMol-v2 relaxed 32 shaken starts, with any groups turned, and no other isomer tried. DFT relaxed the shape that it has in the crystal's start, and the potential's lowest. They ended within 0.3 kJ/mol.", "ligand_atoms_at_bonding_distance": "Zn has 2 C and 2 N", "dipole_D": 4.58, "structure_Å": "Zn 0.162 -0.252 0.084; N -0.872 1.831 -0.436; N 1.402 1.245 1.432; C -2.253 -1.694 0.973; C 1.549 -1.629 -2.144; C -1.109 -1.072 1.330; C 1.324 -0.477 -1.478; C -3.203 -2.327 1.962; C -2.701 -1.820 -0.463; C 0.944 -2.949 -1.734; C 2.428 -1.719 -3.370; C -1.072 1.935 -1.885; C -2.159 1.951 0.257; C 2.743 1.412 0.858; C 1.512 0.718 2.797; C 0.096 2.834 0.032; C 0.646 2.508 1.416; H -0.923 -1.079 2.419; H 1.850 0.393 -1.917; H -4.211 -1.879 1.892; H -2.845 -2.213 2.996; H -3.333 -3.405 1.757; H -1.968 -1.385 -1.160; H -3.677 -1.323 -0.625; H -2.849 -2.879 -0.743; H 0.332 -2.854 -0.825; H 1.730 -3.703 -1.547; H 0.309 -3.361 -2.541; H 2.850 -0.740 -3.639; H 1.862 -2.104 -4.237; H 3.263 -2.426 -3.211; H -1.772 1.153 -2.213; H -0.117 1.776 -2.403; H -1.488 2.924 -2.171; H -2.623 2.944 0.073; H -2.035 1.800 1.336; H -2.836 1.164 -0.102; H 3.359 2.100 1.476; H 2.679 1.808 -0.162; H 3.238 0.433 0.800; H 2.031 -0.251 2.773; H 0.509 0.562 3.215; H 2.079 1.407 3.457; H -0.361 3.849 0.051; H 0.919 2.870 -0.699; H 1.276 3.353 1.769; H -0.184 2.410 2.132"}}}, "run_times": ["r²SCAN single point on a molecule, to choose its spin, in VASP (47 atoms): 57 s on 16 vCPUs (AMD EPYC).", "rev-vdW-DF2 relaxation of a crystal and its cell in VASP (188 atoms): 1,434 s on 16 vCPUs (Intel Xeon).", "single points on a crystal, up to r²SCAN+rVV10, in VASP (188 atoms): 721 s on 16 vCPUs (AMD EPYC).", "single points on a crystal, up to PBE0, in VASP (188 atoms): 3,936 s on 16 vCPUs (Intel Xeon).", "rev-vdW-DF2 single point on a molecule in its crystal's shape, in VASP (47 atoms): 153 s on 16 vCPUs (AMD EPYC).", "a search of a molecule's shapes, with the learned potential OrbMol-v2 (47 atoms): 122 s on 8 vCPUs (AMD EPYC).", "rev-vdW-DF2 relaxation of a molecule in VASP, 2 runs (47 atoms): 474 to 1,593 s each on 16 vCPUs (AMD EPYC).", "single points on a molecule, up to r²SCAN+rVV10, in VASP (47 atoms): 482 s on 16 vCPUs (Intel Xeon).", "single points on a molecule, up to PBE0, in VASP (47 atoms): 264 s on 16 vCPUs (AMD EPYC)."]}